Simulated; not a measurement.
{"material": "amorphous SiO₂/largely crystalline HfO₂ with an oxide layer of 75% Sc and 25% Ge", "family": "dipole layers between amorphous silica and largely crystalline hafnia", "design": {"dopant": "Ge", "codopant": "Sc", "share": 75}, "added_cations_1e14_per_cm2": {"Ge": 1.81, "Sc": 5.44}, "method": "Learned potentials made this structure. NEP89 quenched the two films, and PET-MAD relaxed them, and then, with every mass set to 25 u, melted the middle of the stack at 5000 K, held it at 3200 K for 4.5 ps, cooled it to 1400 K in 9 ps and then to 100 K, and relaxed it. r²SCAN at 500 eV (PAW, Γ point, dipole correction) then relaxed it for up to 12 steps, towards 0.12 eV/Å. Atoms tagged 0 stayed where the potentials put them, and those tagged 2 moved as one body. The undoped stacks' and crystalline oxides' values were calculated beforehand in the DFT code, with the same PAW files. A threshold shift is the vacuum step of a blank, which is the same stack with a layer of HfO₂, less this stack's.", "check_against_measurements": "This method missed its check: for six elements, differences between mean shifts were 0.32 V off, where 0.25 was allowed and predicting no change gives 0.44. That supports a large change's direction, and not its size. The other quantities are unchecked. No measured shift was compared for Ge. Measured with Sc alone, in other stacks: −0.05 V for a whole film of its oxide, with fixed charge taken out (Adachi et al., ECS Transactions 11(4), 157, 2007).", "limits": "There is no silicon channel, gate metal or fixed charge, and the layer was put at the interface by hand. The potentials have no explicit long-range electrostatics. PET-MAD's energies favour large dipoles more than r²SCAN's do, so it probably exaggerates differences between layers. The slab's free faces can set its gap. The melt's height is fixed by an assumed volume for each oxide, which the added thickness mostly repeats.", "note": "This is one small glass. Its step scatters from glass to glass by 0.6 to 1.2 V, depending on the layer, so only the mean of many is a prediction. A state's shares are as the DFT code divides it among the atoms, and another division would give other shares.", "zero_of_the_shifts": "The blank only adds HfO₂ to HfO₂, which should shift nothing, yet its vacuum step lies 0.26 ± 0.05 V from that of the stack with no layer, for an unknown cause. So the zero of these shifts is unsure by about that much, and those from the blank were mostly more negative than the measured ones. This layer's mean shift is negative from the blank and positive from the stack with no layer, so the calculation doesn't show which way it moves a threshold.", "threshold_shift_of_all_cells_V": {"mean": -0.05, "standard_error": 0.074, "cells": 128, "mean_from_the_stack_with_no_layer": 0.215}, "r2SCAN": {"vacuum_step_hafnia_less_silica_eV": 0.369, "slab_gap_eV": 2.78, "highest_filled_state_shares": {"O": 0.94, "Si": 0.0, "Hf": 0.06, "Sc": 0.0, "Ge": 0.0}, "lowest_empty_state_shares": {"O": 0.22, "Si": 0.03, "Hf": 0.01, "Sc": 0.74, "Ge": 0.0}, "threshold_shift_V": -1.137, "largest_force_left_eV_per_angstrom": 0.087, "dopants": {"Ge": {"effective_coordination_number": 4.2, "oxygen_bond_angstrom": 1.781, "share_of_its_oxygens_on_Si": 0.11, "share_of_its_oxygens_on_Hf": 0.78}, "Sc": {"effective_coordination_number": 4.65, "oxygen_bond_angstrom": 2.061, "share_of_its_oxygens_on_Si": 0.41, "share_of_its_oxygens_on_Hf": 0.55}}, "Si_O_Si_bridges": 42, "oxygens_on_one_Si": 12, "O_O_bonds": 0}, "structure_from_the_learned_potentials": {"cell_angstrom": [10.5, 10.5, 29.0], "elements": "O Si Si O O Si Si O O Si O O O O O O Si Si O O O O O Si O O O O O Si O O Si Si Si O O O O O Si O Si O O Si O Si O O O O O O Si Si Si O Si O Si O O O O O Si Si Si O O O O O Hf O O O O O Hf O Hf O Hf O O O O Hf O O O O O Hf O Hf Hf O Hf O O Hf Hf O O O O Hf O O Hf O O Hf Hf O Hf Hf O Hf Hf O O O Hf O O O O Hf O Hf O O Hf Hf O O O O O O O O Sc O Ge O O Sc O O Ge O Sc Sc Sc O O O O O Sc", "tags": "100010010110110111110011000011111010011100101100100110011100101100100111222212212121221211222221122221211212112212211212111111212112211222111111111111111111111111111", "positions_angstrom": [[3.513, 1.849, 12.846], [0.858, 0.258, 6.657], [0.683, 7.931, 6.309], [0.767, 7.976, 7.94], [2.393, 0.639, 15.047], [5.648, 7.048, 6.564], [1.409, 3.101, 6.722], [3.923, 6.727, 10.356], [6.904, 7.275, 5.512], [4.485, 1.653, 11.571], [1.414, 8.182, 15.501], [8.52, 2.298, 8.185], [5.862, 2.51, 11.722], [5.136, 9.865, 14.171], [2.857, 6.079, 8.029], [5.036, 0.104, 11.664], [0.442, 6.215, 11.508], [5.532, 8.938, 15.453], [8.144, 9.805, 11.79], [1.716, 8.913, 10.38], [10.346, 3.455, 6.464], [1.143, 9.414, 5.775], [0.367, 9.646, 12.634], [8.32, 10.14, 10.209], [4.306, 6.373, 5.908], [8.108, 4.556, 6.963], [7.948, 8.412, 7.596], [8.141, 2.042, 5.712], [6.373, 9.704, 16.633], [8.007, 2.783, 9.608], [7.895, 4.961, 12.053], [1.258, 5.981, 10.134], [5.124, 6.682, 11.477], [8.178, 8.204, 5.976], [4.533, 9.473, 12.706], [1.36, 10.481, 8.18], [1.685, 6.778, 5.781], [3.552, 1.812, 10.213], [6.922, 9.524, 9.593], [9.441, 6.929, 11.358], [8.206, 0.493, 6.265], [6.148, 6.028, 7.712], [10.313, 3.221, 11.554], [6.993, 0.261, 7.36], [5.872, 3.036, 17.455], [1.598, 8.828, 12.033], [1.627, 2.932, 8.309], [8.802, 3.104, 6.788], [9.771, 9.674, 9.595], [5.395, 8.51, 7.293], [6.852, 3.969, 9.214], [9.252, 3.5, 10.361], [5.07, 8.032, 12.344], [9.749, 0.4, 6.779], [2.838, 5.842, 6.435], [2.371, 2.873, 9.787], [8.052, 6.094, 10.887], [6.615, 6.83, 10.805], [6.639, 9.308, 8.028], [1.596, 1.596, 6.089], [2.922, 2.042, 14.355], [2.412, 4.269, 6.149], [4.986, 5.395, 12.403], [7.922, 1.309, 10.394], [9.667, 7.594, 5.786], [8.064, 9.692, 5.27], [2.817, 5.805, 9.616], [0.899, 9.18, 9.03], [7.376, 5.182, 8.28], [8.408, 5.917, 9.294], [1.182, 2.695, 10.892], [3.164, 4.271, 9.944], [4.553, 6.609, 21.918], [4.223, 8.359, 23.729], [3.074, 10.109, 23.303], [7.032, 4.859, 23.683], [9.617, 7.061, 14.122], [9.476, 8.362, 23.726], [7.074, 10.113, 21.723], [3.109, 4.974, 19.622], [0.41, 1.359, 22.197], [7.972, 1.511, 16.995], [5.667, 4.858, 22.204], [1.141, 9.7, 17.964], [3.077, 3.109, 23.301], [1.779, 4.865, 23.679], [4.181, 2.657, 15.177], [7.08, 6.603, 21.721], [4.829, 5.089, 16.087], [6.493, 6.061, 16.193], [4.55, 3.109, 21.91], [4.549, 10.112, 21.918], [9.801, 6.613, 21.913], [1.778, 1.359, 23.669], [9.475, 4.865, 23.73], [2.185, 10.296, 19.635], [0.732, 6.656, 18.029], [8.33, 6.61, 23.306], [5.665, 1.362, 22.208], [9.473, 1.355, 23.725], [8.328, 3.11, 23.311], [8.917, 10.075, 18.424], [1.825, 3.113, 21.717], [2.07, 3.272, 19.446], [7.495, 3.086, 15.964], [7.08, 3.11, 21.725], [4.164, 8.528, 16.258], [9.801, 3.113, 21.921], [0.473, 1.154, 19.92], [8.431, 10.129, 16.438], [9.795, 10.11, 21.908], [7.034, 8.359, 23.675], [9.909, 5.028, 18.156], [1.825, 10.106, 21.716], [1.829, 6.609, 21.716], [6.644, 2.964, 19.48], [6.932, 6.619, 19.638], [4.219, 1.364, 23.729], [2.391, 9.693, 16.412], [3.077, 6.608, 23.304], [3.315, 8.157, 19.295], [4.938, 8.857, 18.372], [2.016, 6.586, 19.652], [9.3, 8.228, 16.56], [2.973, 1.553, 19.844], [0.506, 4.922, 19.986], [0.416, 4.864, 22.202], [10.287, 5.507, 16.002], [1.782, 8.361, 23.673], [0.414, 3.239, 18.02], [10.27, 0.741, 16.376], [8.328, 10.109, 23.305], [7.031, 1.364, 23.684], [9.782, 1.536, 18.353], [5.979, 8.365, 20.036], [4.221, 4.855, 23.724], [0.414, 8.363, 22.198], [5.663, 8.361, 22.205], [0.742, 8.36, 20.153], [5.861, 1.384, 20.097], [6.065, 4.863, 20.003], [8.588, 2.976, 19.112], [8.805, 6.666, 19.069], [2.935, 3.229, 17.603], [8.586, 10.42, 14.316], [7.893, 4.889, 17.197], [6.294, 4.1, 12.977], [6.93, 2.363, 14.156], [4.325, 3.516, 16.718], [9.601, 2.246, 12.648], [6.43, 7.677, 15.003], [7.708, 1.195, 12.755], [3.622, 10.334, 17.98], [9.366, 3.208, 15.22], [10.498, 7.228, 15.71], [6.01, 7.105, 17.855], [9.204, 8.839, 13.182], [9.346, 4.963, 14.188], [10.025, 8.388, 18.61], [2.929, 9.386, 12.715], [0.133, 4.746, 12.254], [1.36, 7.232, 12.362], [7.349, 4.915, 14.656], [1.548, 2.871, 14.258], [0.039, 1.68, 14.655]]}, "structure_after_r2SCAN": {"cell_angstrom": [10.5, 10.5, 29.0], "elements": "O Si Si O O Si Si O O Si O O O O O O Si Si O O O O O Si O O O O O Si O O Si Si Si O O O O O Si O Si O O Si O Si O O O O O O Si Si Si O Si O Si O O O O O Si Si Si O O O O O Hf O O O O O Hf O Hf O Hf O O O O Hf O O O O O Hf O Hf Hf O Hf O O Hf Hf O O O O Hf O O Hf O O Hf Hf O Hf Hf O Hf Hf O O O Hf O O O O Hf O Hf O O Hf Hf O O O O O O O O Sc O Ge O O Sc O O Ge O Sc Sc Sc O O O O O Sc", "tags": "100010010110110111110011000011111010011100101100100110011100101100100111222212212121221211222221122221211212112212211212111111212112211222111111111111111111111111111", "positions_angstrom": [[3.503, 1.981, 12.664], [0.858, 0.258, 6.657], [0.683, 7.931, 6.309], [0.767, 7.976, 7.94], [2.334, 1.039, 14.907], [5.648, 7.048, 6.564], [1.409, 3.101, 6.722], [3.899, 6.855, 10.285], [6.904, 7.275, 5.512], [4.482, 1.739, 11.405], [1.394, 8.504, 15.327], [8.52, 2.298, 8.185], [5.864, 2.574, 11.589], [5.238, 10.152, 13.915], [2.857, 6.079, 8.029], [4.93, 0.17, 11.404], [0.417, 6.332, 11.467], [5.57, 9.276, 15.252], [8.14, 9.857, 11.814], [1.743, 8.954, 10.362], [10.346, 3.455, 6.464], [1.143, 9.414, 5.775], [0.37, 9.768, 12.552], [8.332, 10.15, 10.231], [4.306, 6.373, 5.908], [8.108, 4.556, 6.963], [7.948, 8.412, 7.596], [8.141, 2.042, 5.712], [6.352, 10.108, 16.423], [8.013, 2.798, 9.609], [7.87, 5.083, 12.03], [1.23, 6.086, 10.092], [5.107, 6.801, 11.393], [8.178, 8.204, 5.976], [4.535, 9.604, 12.542], [1.36, 10.481, 8.18], [1.685, 6.778, 5.781], [3.553, 1.902, 10.058], [6.942, 9.533, 9.589], [9.424, 7.024, 11.29], [8.206, 0.493, 6.265], [6.148, 6.028, 7.712], [10.316, 3.341, 11.535], [6.993, 0.261, 7.36], [5.718, 3.503, 17.174], [1.597, 8.909, 12.019], [1.627, 2.932, 8.309], [8.802, 3.104, 6.788], [9.774, 9.676, 9.598], [5.395, 8.51, 7.293], [6.852, 3.969, 9.214], [9.24, 3.557, 10.339], [5.1, 8.156, 12.247], [9.749, 0.4, 6.779], [2.838, 5.842, 6.435], [2.355, 2.96, 9.771], [8.042, 6.187, 10.843], [6.591, 6.889, 10.699], [6.639, 9.308, 8.028], [1.596, 1.596, 6.089], [2.89, 2.379, 14.118], [2.412, 4.269, 6.149], [4.92, 5.515, 12.305], [7.95, 1.328, 10.387], [9.667, 7.594, 5.786], [8.064, 9.692, 5.27], [2.792, 5.888, 9.619], [0.899, 9.18, 9.03], [7.376, 5.182, 8.28], [8.412, 5.94, 9.261], [1.178, 2.792, 10.878], [3.13, 4.362, 9.974], [4.558, 7.065, 21.656], [4.228, 8.814, 23.467], [3.08, 10.565, 23.041], [7.037, 5.315, 23.421], [9.648, 7.291, 14.108], [9.482, 8.818, 23.464], [7.08, 10.568, 21.462], [3.069, 5.384, 19.254], [0.416, 1.815, 21.935], [7.84, 1.92, 17.02], [5.673, 5.314, 21.943], [1.125, 10.122, 17.714], [3.083, 3.564, 23.039], [1.785, 5.32, 23.417], [4.141, 3.143, 14.844], [7.086, 7.059, 21.46], [4.531, 5.612, 15.945], [6.308, 6.38, 16.013], [4.556, 3.565, 21.648], [4.554, 10.568, 21.657], [9.807, 7.068, 21.651], [1.784, 1.815, 23.407], [9.481, 5.32, 23.468], [2.177, 10.729, 19.378], [0.665, 7.137, 17.69], [8.336, 7.065, 23.044], [5.671, 1.817, 21.946], [9.479, 1.811, 23.463], [8.334, 3.566, 23.049], [8.902, 10.482, 18.322], [1.83, 3.569, 21.455], [2.031, 3.671, 19.182], [7.388, 3.392, 15.82], [7.086, 3.566, 21.463], [4.178, 8.89, 16.011], [9.806, 3.569, 21.659], [0.484, 1.616, 19.699], [8.403, 10.532, 16.371], [9.8, 10.565, 21.646], [7.04, 8.815, 23.413], [9.74, 5.335, 18.004], [1.83, 10.562, 21.454], [1.835, 7.065, 21.455], [6.611, 3.441, 19.194], [6.902, 7.049, 19.402], [4.225, 1.82, 23.467], [2.394, 10.02, 16.198], [3.083, 7.064, 23.042], [3.304, 8.531, 19.004], [4.94, 9.275, 18.148], [1.989, 6.997, 19.374], [9.312, 8.684, 16.355], [2.975, 1.982, 19.57], [0.492, 5.395, 19.721], [0.421, 5.319, 21.94], [10.122, 5.774, 15.942], [1.787, 8.817, 23.411], [0.368, 3.628, 17.806], [10.144, 1.218, 16.297], [8.334, 10.564, 23.043], [7.037, 1.819, 23.422], [9.71, 2.002, 18.22], [5.975, 8.811, 19.789], [4.227, 5.311, 23.462], [0.42, 8.819, 21.936], [5.669, 8.816, 21.943], [0.769, 8.788, 19.893], [5.892, 1.852, 19.816], [6.013, 5.309, 19.752], [8.605, 3.593, 18.909], [8.774, 7.084, 18.85], [2.799, 3.518, 17.283], [8.6, 10.749, 14.259], [7.721, 5.263, 17.034], [6.192, 4.192, 12.873], [6.896, 2.542, 14.051], [4.164, 3.965, 16.431], [9.604, 2.357, 12.607], [6.482, 8.008, 14.85], [7.724, 1.322, 12.722], [3.615, 10.726, 17.735], [9.257, 3.56, 15.069], [10.562, 7.489, 15.8], [5.982, 7.527, 17.63], [9.237, 9.068, 13.3], [9.178, 5.317, 14.075], [9.984, 8.809, 18.436], [2.94, 9.465, 12.694], [0.087, 4.874, 12.197], [1.352, 7.314, 12.338], [7.124, 5.143, 14.526], [1.531, 3.217, 13.964], [0.029, 2.092, 14.576]]}, "run_times": ["melt and quench of 2 cells with the learned potential PET-MAD, 64 runs (165 atoms): 1,991 to 5,880 s each on 4 vCPUs (AMD EPYC, Intel Xeon).", "r²SCAN relaxation, 128 runs (165 atoms): 129 to 1,307 s each on 16 vCPUs (AMD EPYC, Intel Xeon).", "HSE06 single point, 4 runs (165 atoms): 437 to 1,139 s each on 16 vCPUs (AMD EPYC, Intel Xeon)."]}